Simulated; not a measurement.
{"formula": "Bi7O5F11", "space_group": "C2", "property": "the gap, split-off energies, and Rashba and valley splittings of an insulator", "method": {"name": "a study of the band edges with spin–orbit coupling, starting from the crystal as relaxed in r²SCAN", "program": "dft", "settings": {"functional": "r2SCAN"}, "run_in": "r²SCAN with spin–orbit coupling", "as_run": ["The DFT code calculated the crystal again in r²SCAN with spin–orbit coupling, self-consistently and with no atom moved."], "in_general": "The DFT code finds the band edges self-consistently with spin–orbit coupling, on the ground state's structure. A Rashba or other linear coefficient is half the slope at which the spins' branches part, from where time reversal joins them. In r²SCAN, split-off energies lie typically 5% under the measurements in Carrier and Wei (arXiv:cond-mat/0403409). One giant Rashba splitting matches Sakano's photoemission (arXiv:1205.3005). The gaps are too narrow. The DFT code gives the levels and spins. Our own scripts take their differences and slopes, and take the crystal field out of a split-off energy by Hopfield's model."}, "notes": ["The DFT code calculated the crystal again in r²SCAN with spin–orbit coupling, self-consistently and with no atom moved."], "values": {"band_gap_with_spin–orbit_coupling_in_r²SCAN_in_eV": 3.95, "split-off_energy_of_the_valence_edge_in_r²SCAN_in_eV": null, "spin_splitting_at_the_valence_edge_in_r²SCAN_in_meV": 20, "linear_coefficient_of_the_valence_edge's_spin_splitting_in_r²SCAN_in_eV_Å": null, "share_of_Rashba's_pattern_in_the_valence_edge's_spins_in_r²SCAN_in_%": null, "share_of_the_valence_edge's_spins_on_one_axis_in_r²SCAN_in_%": null, "overall_share_of_the_valence_edge's_spins_on_one_axis_in_r²SCAN_in_%": null, "split-off_energy_of_the_conduction_edge_in_r²SCAN_in_eV": null, "spin_splitting_at_the_conduction_edge_in_r²SCAN_in_meV": 44, "linear_coefficient_of_the_conduction_edge's_spin_splitting_in_r²SCAN_in_eV_Å": 0.28, "share_of_Rashba's_pattern_in_the_conduction_edge's_spins_in_r²SCAN_in_%": 2, "share_of_the_conduction_edge's_spins_on_one_axis_in_r²SCAN_in_%": 68, "overall_share_of_the_conduction_edge's_spins_on_one_axis_in_r²SCAN_in_%": 63, "valley_splitting_of_the_valence_edge_in_r²SCAN_in_meV": 0}, "structure": {"cell": {"a": 13.547, "b": 5.536, "c": 9.178, "beta": 95.73}, "sites": [["Bi", "2a", 0, 0, 0], ["Bi", "4c", 0.0693, 0.6078, 0.7119], ["Bi", "4c", 0.1251, 0.0232, 0.4206], ["Bi", "4c", 0.193, 0.5953, 0.1392], ["O", "2b", 0, 0.8096, 0.5], ["O", "4c", 0.0573, 0.8233, 0.2257], ["O", "4c", 0.107, 0.7295, 0.9499], ["F", "2b", 0, 0.3037, 0.5], ["F", "4c", 0.0578, 0.3321, 0.2169], ["F", "4c", 0.1418, 0.972, 0.6918], ["F", "4c", 0.179, 0.2434, 0.981], ["F", "4c", 0.1894, 0.6587, 0.4643], ["F", "4c", 0.2439, 0.9671, 0.2419]], "relaxed_in": "r²SCAN", "starting_structure": "a measured one from the Crystallography Open Database"}, "notes_on_the_results": {"notes": ["Band gap with the coupling: 3.95 eV, indirect, from a point near k = (0.75, 0, 0.33) to a point near k = (0.87, 0, −0.31), against 4.53 eV without it. At the conduction edge's k-point the direct gap is only 39 meV wider. Here k is in the reciprocal axes of the conventional cell.", "Without the coupling, neither edge is a threefold level that lies clear of the other bands, so no split-off energy is given.", "Spins at the valence edge: the band's two branches lie 20 meV apart. The edge lies 0.171 Å⁻¹ from the zone-boundary point k = (1, 0, −0.5), where time reversal makes them meet, and 27 meV higher than the band there. That is more than the splitting, so the edge has been moved by something else, and no linear coefficient describes it. Close to that point the band's branches part by 2αk, with α of 0.17 eV Å roughly along [0 0 1] and next to nothing across it, which doesn't count as the edge's.", "Spins at the conduction edge: the band's two branches lie 44 meV apart. The edge lies 0.136 Å⁻¹ from the zone-boundary point k = (1, 0, −0.5), where time reversal makes them meet, and 18 meV lower than the band there. Near that point they part by 2αk, with a linear coefficient α of 0.28 eV Å roughly along [1 0 2], 0.17 roughly along [1 0 −1], and 0.12 at right angles to both. The edge's offset is partly in a direction with less splitting, and parts the levels only as 0.099 Å⁻¹ would at the largest α. The spins point towards the point or away from it, in a radial pattern, one way where k lies roughly along [3 0 1] and the other way where it lies across that. Their component along any one axis makes up at most 68% of their squared length, with each direction of k weighted by its splitting squared. But the spin–orbit field that splits the branches keeps less to one axis than the spins do, since they follow it more fully along some axes than along others. The field's share, which is the largest α² over the sum of α² along α's three principal axes, is 63%, and counts as the overall share. Rashba's pattern makes up 2% of the spins' squared length, with the same weights."]}, "run_times": {"this_calculation": ["r²SCAN+SOC single point with band energies (23 atoms, 30 k-points, with a search for the band edges over many further k-points): 77 s on 16 vCPUs (AMD EPYC)."]}}